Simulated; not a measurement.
{"formula": "FeAs2", "space_group": "Pnnm", "property": "point defect", "of": {"defect": "Si on As's site"}, "method": {"name": "r²SCAN supercell at one k-point, searched from several starting structures in PBEsol, corrected for its size, and set against HSE06's band edges", "program": "VASP 6.6.1, with our DFT code for the band edges and the permittivity, and pydefect 0.10.1 for the correction", "known_error": "Twenty-four acceptors' levels were 0.26 eV from measured ones on average, and mostly too deep; formation energies were 0.5 eV off for Schottky and Frenkel pairs, nearly all in halides, and a like calculation of neutral oxygen vacancies was 0.8 eV off."}, "notes": ["Charges from +3 to −1 were calculated, in a supercell of 48 atoms whose images lie 9.8 Å apart. There, at one mean-value k-point, away from Γ, VASP relaxed 15 defect structures with PBEsol, and then, with r²SCAN, the best at each charge that the defect held. A relaxation stops, often at its first step in the second functional, once it is predicted to gain under 4 meV more in the first or 8 meV in the second, and that gain is counted. One that runs out of steps may have up to 50 meV left. The size correction (after Kumagai and Oba) uses a static permittivity of 31 to 42 by axis.", "Only the nearest neighbours are listed, so longer bonds may be left out. HSE06 may make the gap of a non-magnetic compound of Fe far too wide, as it does pyrite's by over 1 eV, so levels may lie nearer one edge or both than is given. The edges' error also passes into the formation energies of charged states, and of those with a shallow or localised carrier."], "caution": "Some of these results are doubtful; see the notes after them.", "values": {"host_band_gap_eV": 1.31, "stable_charges": [2, -1], "further_charges_may_be_stable": true, "transition_levels": [{"charges": "+2/-1", "above_valence_band_eV": 0.41, "below_conduction_band_eV": 0.9}], "formation_energy_with_fermi_level_at_valence_band_top_eV": {"+2": 0.34, "+1": 0.78, "-1": 1.56}, "formation_energy_with_fermi_level_in_mid_gap_eV": 0.91, "growth_for_these_energies": {"favours_the_defect": "most", "chemical_potentials_from_elements_at_0_K_eV": {"Si": -0.3, "As": -0.08}, "in_equilibrium_with": ["solid FeSi₂ from the Materials Project"]}, "unpaired_electrons": {"+2": 1, "-1": 0}}, "structure": {"cell": {"a": 5.25, "b": 5.966, "c": 2.873}, "sites": [["Fe", "2a", 0, 0, 0], ["As", "4g", 0.1787, 0.363, 0]], "relaxed_in": "r²SCAN", "starting_structure": "a measured one from the Crystallography Open Database"}, "ground_state": {"method": "r²SCAN", "program": "our DFT code", "energy_above_hull_meV_per_atom": 0, "magnetic_order": "none"}, "notes_on_the_results": {"notes": ["Aligned by the mean electrostatic potential, HSE06's valence-band top lies 0.37 eV below r²SCAN's, and its conduction-band bottom 0.46 eV above r²SCAN's, whose gap is 0.48 eV with the supercell's settings. Unless it is said below, a deep level stays put while those edges move, so its depth changes by that edge's shift.", "The level (+2/−1) is where those two charges cross, but the charge 0 may be stable between them, since not every starting structure settled in the search for a distortion that traps its hole. Whatever that state's energy, the charges +1 and −1 cross 0.39 eV above the valence-band top and 0.92 eV below the conduction-band bottom, so the acceptor level is at least that deep. The charge of +2 may not be stable at all, since the state at a charge of 0 may lie lower.", "At a charge of −1, it has 3 Fe at 2.33 to 2.37 Å and 3 As at 2.43 to 2.83 Å, where As had 3 Fe at 2.36 Å and 3 As at 2.49 to 2.87 Å. At a charge of +2, with one unpaired electron and 36% of the atoms' spin on four Fe, it has 3 Fe at 2.25 to 2.32 Å and 2 As at 2.84 Å, where As had 3 Fe at 2.36 Å and 3 As at 2.49 to 2.87 Å (of which 1 As is now 3.16 Å away), and lies 0.4 Å off the site.", "Not every starting structure settled in the search for a distortion that traps a hole at a charge of −1, so a lower state at a charge of 0 may have been missed.", "These further numbers aren't settled. A state at a charge of 0 isn't counted, since a carrier might trap itself more deeply. If it is counted, then by r²SCAN's own states, at +3, +2, +1, 0 and −1, the metastable (0/−1) lies 0.04 eV above the valence-band top, and (+2/−1) lies 0.41 eV above the valence-band top. A carrier in a wide orbital is counted from its band edge there, and moves with it from r²SCAN to HSE06. The energy of so spread a hole depends on the cell. At its one k-point, the perfect crystal's highest filled level lies 0.22 eV below the valence-band top.", "The remaining notes are on the crystal's structure and ground state.", "At its size, the gap in r²SCAN is typically 20 to 40% too narrow, by our tests, and can be under half the real one."]}, "run_times": {"this_property": ["Our DFT code, r²SCAN single point (6 atoms, 108 k-points): 5 s on 4 vCPUs (AMD EPYC).", "Our DFT code, HSE06 single point with band energies (6 atoms, 250 k-points, bands at 5 k-points): 1.9 min on 16 vCPUs (AMD EPYC).", "Our DFT code, r²SCAN single point with band energies (6 atoms, 250 k-points, bands at 4 k-points): 8 s on 4 vCPUs (AMD EPYC).", "Our DFT code, r²SCAN DFPT Γ-point phonons, permittivity and Born charges with their ground state (6 atoms, 440 k-points, further k-points of its own for the field's response): 33 s on 16 vCPUs (AMD EPYC).", "pydefect, finite-size charge corrections, 16 runs: 2 to 3 s each on 4 vCPUs, summing to 36 s.", "Its runs, timed or not, include those on the perfect crystal, and any on an element, but not those behind its hull of competing phases."]}}